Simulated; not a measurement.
{"material": "amorphous Ti₀.₉Si₀.₁O₂ on GaN", "family": "amorphous insulators on GaN and silicon carbide", "design": {"channel": "GaN", "host": "Ti", "guest": "Si", "share": 0.1, "nitrogen": 0}, "what": "one periodic stack of amorphous Ti₀.₉Si₀.₁O₂ and GaN(0001), with two interfaces", "formula": "Ga120Ti33H18N120O83Si4", "method": "Quenched from the melt with the learned potential PET-MAD, and partly relaxed in r²SCAN with the channel's inner planes held. The barriers use this stack's line-up, HSE06 edges for the channel, and dielectric-dependent PBE0 edges for the vibrating glass. The channel is two mirrored halves, whose backs are capped with hydrogen and face each other across a gap.", "check_against_measurements": {"summary": "Barriers for holes were compared with 18 photoemission values from three groups, mostly of simple oxides on GaN. A change of insulator within one group's values was 0.63 eV off, against 1.03 eV for predicting no change, but among the metal oxides alone it was hardly better than predicting no change. Barriers for electrons failed the same check (1.6 eV off, no better than no change), and oxynitrides, the interface's own dipole and the other properties are unchecked.", "properties": {"barrier for holes": {"bar": "missed, with an error in a change of 0.63 eV, where 0.5 was allowed and predicting no change gives 1.03", "least_change_taken_as_resolved": "0.65 eV"}}, "failed": {"barrier for electrons": "an error in a change of 1.63 eV, against a bar of 0.50 and 1.60 for predicting no change"}}, "known_limit": "Against 12 measured cases on GaN and SiC, ten of this method's conduction edges were within about 0.8 eV, as often high as low. MgO's was about 3 eV too low, and that of an oxide of Al and Ti 1.5 eV too high. So a change in the barrier for electrons between insulators was no better than predicting none.", "caveats": ["By our own rule, a cell is partly crystallised if its cations' strongest Bragg peak is over half a perfect crystal's. Glassy ones have 0.15 to 0.4 of it, and some lie between.", "The hybrid's gaps of these glasses can miss those of real films by about 2 eV either way. Silica's is 9.9 eV against a measured 8.9 (Afanas'ev and Stesmans, 2000), and MgO's barriers on GaN are 2.3 eV for holes and 0.1 for electrons, against a measured 1.2 and 2.8 (Supardan and colleagues, 2019)."], "against_photoemission": "This very pair wasn't compared. In the check's TiO₂ on GaN, the insulator's conduction edge over the channel's valence edge is 0.53 eV above one group's measured value, and the barrier for holes is 0.34 eV above one group's measured value. This design may miss by another amount.", "quench_ps": 13.8, "partly_crystallised": false, "strongest_bragg_peak_of_the_cations": 0.251, "barriers_ev": {"electrons": 1.094, "holes": 0.753}, "r2scan_gap_at_one_k_point_ev": 2.216, "largest_force_left_ev_angstrom": 0.052, "structure_from_learned_potential": {"lattice_angstrom": [[9.567, 5.524, 0.0], [-9.567, 5.524, 0.0], [0.0, 0.0, 46.033]], "sites_fractional": [["Ga", 0.0066, 0.5034, 0.6102], ["Ga", 0.1613, 0.8289, 0.6117], ["Ga", 0.9988, 0.0053, 0.6132], ["Ga", 0.1722, 0.3371, 0.6105], ["Ga", 0.3338, 0.6678, 0.6077], ["Ga", 0.3373, 0.1741, 0.609], ["Ga", 0.5058, 0.5057, 0.6078], ["Ga", 0.6684, 0.8366, 0.6086], ["Ga", 0.501, 0.0033, 0.6024], ["Ga", 0.6688, 0.3417, 0.6087], ["Ga", 0.836, 0.6766, 0.6088], ["Ga", 0.8359, 0.173, 0.6089], ["N", 0.1679, 0.6696, 0.595], ["N", 0.3304, 0.9999, 0.5974], ["N", 0.1655, 0.1671, 0.5968], ["N", 0.3368, 0.5021, 0.5949], ["N", 0.5007, 0.8361, 0.595], ["N", 0.5032, 0.3371, 0.594], ["N", 0.6684, 0.6726, 0.5939], ["N", 0.8356, 0.0058, 0.5961], ["N", 0.6661, 0.1716, 0.5947], ["N", 0.8406, 0.5087, 0.5959], ["N", 0.0038, 0.8434, 0.5965], ["N", 0.0064, 0.3373, 0.5955], ["Ga", 0.166, 0.6668, 0.5531], ["Ga", 0.3305, 0.9995, 0.553], ["Ga", 0.1651, 0.1663, 0.554], ["Ga", 0.3333, 0.4992, 0.5529], ["Ga", 0.5002, 0.832, 0.5521], ["Ga", 0.5006, 0.3339, 0.5525], ["Ga", 0.6669, 0.667, 0.5524], ["Ga", 0.8348, 0.001, 0.5536], ["Ga", 0.6683, 0.1689, 0.5521], ["Ga", 0.8352, 0.5019, 0.5534], ["Ga", 0.0006, 0.8354, 0.5539], ["Ga", 0.0018, 0.3346, 0.5533], ["N", 0.0, 0.5, 0.5392], ["N", 0.1667, 0.8333, 0.5392], ["N", 0.0, 0.0, 0.5392], ["N", 0.1667, 0.3333, 0.5392], ["N", 0.3333, 0.6667, 0.5392], ["N", 0.3333, 0.1667, 0.5392], ["N", 0.5, 0.5, 0.5392], ["N", 0.6667, 0.8333, 0.5392], ["N", 0.5, 0.0, 0.5392], ["N", 0.6667, 0.3333, 0.5392], ["N", 0.8333, 0.6667, 0.5392], ["N", 0.8333, 0.1667, 0.5392], ["Ga", 0.0, 0.5, 0.4967], ["Ga", 0.1667, 0.8333, 0.4967], ["Ga", 0.0, 0.0, 0.4967], ["Ga", 0.1667, 0.3333, 0.4967], ["Ga", 0.3333, 0.6667, 0.4967], ["Ga", 0.3333, 0.1667, 0.4967], ["Ga", 0.5, 0.5, 0.4967], ["Ga", 0.6667, 0.8333, 0.4967], ["Ga", 0.5, 0.0, 0.4967], ["Ga", 0.6667, 0.3333, 0.4967], ["Ga", 0.8333, 0.6667, 0.4967], ["Ga", 0.8333, 0.1667, 0.4967], ["N", 0.1667, 0.6667, 0.4828], ["N", 0.3333, 1.0, 0.4828], ["N", 0.1667, 0.1667, 0.4828], ["N", 0.3333, 0.5, 0.4828], ["N", 0.5, 0.8333, 0.4828], ["N", 0.5, 0.3333, 0.4828], ["N", 0.6667, 0.6667, 0.4828], ["N", 0.8333, 1.0, 0.4828], ["N", 0.6667, 0.1667, 0.4828], ["N", 0.8333, 0.5, 0.4828], ["N", 0.0, 0.8333, 0.4828], ["N", 1.0, 0.3333, 0.4828], ["Ga", 0.1667, 0.6667, 0.4402], ["Ga", 0.3333, 1.0, 0.4402], ["Ga", 0.1667, 0.1667, 0.4402], ["Ga", 0.3333, 0.5, 0.4402], ["Ga", 0.5, 0.8333, 0.4402], ["Ga", 0.5, 0.3333, 0.4402], ["Ga", 0.6667, 0.6667, 0.4402], ["Ga", 0.8333, 1.0, 0.4402], ["Ga", 0.6667, 0.1667, 0.4402], ["Ga", 0.8333, 0.5, 0.4402], ["Ga", 0.0, 0.8333, 0.4402], ["Ga", 1.0, 0.3333, 0.4402], ["N", 0.0, 0.5, 0.4263], ["N", 0.1667, 0.8333, 0.4263], ["N", 0.0, 0.0, 0.4263], ["N", 0.1667, 0.3333, 0.4263], ["N", 0.3333, 0.6667, 0.4263], ["N", 0.3333, 0.1667, 0.4263], ["N", 0.5, 0.5, 0.4263], ["N", 0.6667, 0.8333, 0.4263], ["N", 0.5, 0.0, 0.4263], ["N", 0.6667, 0.3333, 0.4263], ["N", 0.8333, 0.6667, 0.4263], ["N", 0.8333, 0.1667, 0.4263], ["Ga", 0.0, 0.5, 0.3838], ["Ga", 0.1667, 0.8333, 0.3838], ["Ga", 0.0, 0.0, 0.3838], ["Ga", 0.1667, 0.3333, 0.3838], ["Ga", 0.3333, 0.6667, 0.3838], ["Ga", 0.3333, 0.1667, 0.3838], ["Ga", 0.5, 0.5, 0.3838], ["Ga", 0.6667, 0.8333, 0.3838], ["Ga", 0.5, 0.0, 0.3838], ["Ga", 0.6667, 0.3333, 0.3838], ["Ga", 0.8333, 0.6667, 0.3838], ["Ga", 0.8333, 0.1667, 0.3838], ["N", 0.1667, 0.6667, 0.3699], ["N", 0.3333, 1.0, 0.3699], ["N", 0.1667, 0.1667, 0.3699], ["N", 0.3333, 0.5, 0.3699], ["N", 0.5, 0.8333, 0.3699], ["N", 0.5, 0.3333, 0.3699], ["N", 0.6667, 0.6667, 0.3699], ["N", 0.8333, 1.0, 0.3699], ["N", 0.6667, 0.1667, 0.3699], ["N", 0.8333, 0.5, 0.3699], ["N", 0.0, 0.8333, 0.3699], ["N", 1.0, 0.3333, 0.3699], ["H", 0.3333, 1.0, 0.3478], ["H", 0.1667, 0.1667, 0.3478], ["H", 0.3333, 0.5, 0.3478], ["H", 0.5, 0.8333, 0.3478], ["H", 0.6667, 0.6667, 0.3478], ["H", 0.6667, 0.1667, 0.3478], ["H", 0.8333, 0.5, 0.3478], ["H", 0.0, 0.8333, 0.3478], ["H", 1.0, 0.3333, 0.3478], ["Ga", 0.9937, 0.4962, 0.0016], ["Ga", 0.1644, 0.8316, 0.9992], ["Ga", 0.9935, 0.9974, 0.0039], ["Ga", 0.1607, 0.3316, 0.0017], ["Ga", 0.327, 0.6604, 0.9987], ["Ga", 0.3276, 0.1639, 0.0], ["Ga", 0.4954, 0.496, 0.999], ["Ga", 0.659, 0.8278, 0.0007], ["Ga", 0.4977, 0.9952, 0.9979], ["Ga", 0.6629, 0.3319, 0.002], ["Ga", 0.8341, 0.666, 0.9992], ["Ga", 0.8261, 0.1634, 0.9991], ["N", 0.1634, 0.6641, 0.0136], ["N", 0.3325, 0.9982, 0.0125], ["N", 0.1621, 0.165, 0.0153], ["N", 0.3301, 0.4968, 0.0141], ["N", 0.4924, 0.8269, 0.0135], ["N", 0.4941, 0.3306, 0.0136], ["N", 0.6651, 0.663, 0.0132], ["N", 0.8235, 0.9965, 0.0143], ["N", 0.6598, 0.162, 0.0141], ["N", 0.8306, 0.5013, 0.0149], ["N", 0.999, 0.8323, 0.0145], ["N", 0.9922, 0.3278, 0.0147], ["Ga", 0.1669, 0.6666, 0.056], ["Ga", 0.3338, 0.9998, 0.0555], ["Ga", 0.1668, 0.167, 0.0571], ["Ga", 0.3335, 0.5002, 0.0562], ["Ga", 0.4986, 0.8325, 0.0559], ["Ga", 0.499, 0.3333, 0.0562], ["Ga", 0.6669, 0.666, 0.0559], ["Ga", 0.8314, 0.0, 0.0567], ["Ga", 0.6657, 0.1654, 0.0562], ["Ga", 0.8334, 0.5008, 0.0568], ["Ga", 0.0001, 0.8324, 0.0566], ["Ga", 0.9986, 0.3321, 0.0567], ["N", 0.0, 0.5, 0.0703], ["N", 0.1667, 0.8333, 0.0703], ["N", 0.0, 0.0, 0.0703], ["N", 0.1667, 0.3333, 0.0703], ["N", 0.3333, 0.6667, 0.0703], ["N", 0.3333, 0.1667, 0.0703], ["N", 0.5, 0.5, 0.0703], ["N", 0.6667, 0.8333, 0.0703], ["N", 0.5, 0.0, 0.0703], ["N", 0.6667, 0.3333, 0.0703], ["N", 0.8333, 0.6667, 0.0703], ["N", 0.8333, 0.1667, 0.0703], ["Ga", 0.0, 0.5, 0.1128], ["Ga", 0.1667, 0.8333, 0.1128], ["Ga", 0.0, 0.0, 0.1128], ["Ga", 0.1667, 0.3333, 0.1128], ["Ga", 0.3333, 0.6667, 0.1128], ["Ga", 0.3333, 0.1667, 0.1128], ["Ga", 0.5, 0.5, 0.1128], ["Ga", 0.6667, 0.8333, 0.1128], ["Ga", 0.5, 0.0, 0.1128], ["Ga", 0.6667, 0.3333, 0.1128], ["Ga", 0.8333, 0.6667, 0.1128], ["Ga", 0.8333, 0.1667, 0.1128], ["N", 0.1667, 0.6667, 0.1267], ["N", 0.3333, 1.0, 0.1267], ["N", 0.1667, 0.1667, 0.1267], ["N", 0.3333, 0.5, 0.1267], ["N", 0.5, 0.8333, 0.1267], ["N", 0.5, 0.3333, 0.1267], ["N", 0.6667, 0.6667, 0.1267], ["N", 0.8333, 1.0, 0.1267], ["N", 0.6667, 0.1667, 0.1267], ["N", 0.8333, 0.5, 0.1267], ["N", 0.0, 0.8333, 0.1267], ["N", 1.0, 0.3333, 0.1267], ["Ga", 0.1667, 0.6667, 0.1693], ["Ga", 0.3333, 1.0, 0.1693], ["Ga", 0.1667, 0.1667, 0.1693], ["Ga", 0.3333, 0.5, 0.1693], ["Ga", 0.5, 0.8333, 0.1693], ["Ga", 0.5, 0.3333, 0.1693], ["Ga", 0.6667, 0.6667, 0.1693], ["Ga", 0.8333, 1.0, 0.1693], ["Ga", 0.6667, 0.1667, 0.1693], ["Ga", 0.8333, 0.5, 0.1693], ["Ga", 0.0, 0.8333, 0.1693], ["Ga", 1.0, 0.3333, 0.1693], ["N", 0.0, 0.5, 0.1832], ["N", 0.1667, 0.8333, 0.1832], ["N", 0.0, 0.0, 0.1832], ["N", 0.1667, 0.3333, 0.1832], ["N", 0.3333, 0.6667, 0.1832], ["N", 0.3333, 0.1667, 0.1832], ["N", 0.5, 0.5, 0.1832], ["N", 0.6667, 0.8333, 0.1832], ["N", 0.5, 0.0, 0.1832], ["N", 0.6667, 0.3333, 0.1832], ["N", 0.8333, 0.6667, 0.1832], ["N", 0.8333, 0.1667, 0.1832], ["Ga", 0.0, 0.5, 0.2257], ["Ga", 0.1667, 0.8333, 0.2257], ["Ga", 0.0, 0.0, 0.2257], ["Ga", 0.1667, 0.3333, 0.2257], ["Ga", 0.3333, 0.6667, 0.2257], ["Ga", 0.3333, 0.1667, 0.2257], ["Ga", 0.5, 0.5, 0.2257], ["Ga", 0.6667, 0.8333, 0.2257], ["Ga", 0.5, 0.0, 0.2257], ["Ga", 0.6667, 0.3333, 0.2257], ["Ga", 0.8333, 0.6667, 0.2257], ["Ga", 0.8333, 0.1667, 0.2257], ["N", 0.1667, 0.6667, 0.2396], ["N", 0.3333, 1.0, 0.2396], ["N", 0.1667, 0.1667, 0.2396], ["N", 0.3333, 0.5, 0.2396], ["N", 0.5, 0.8333, 0.2396], ["N", 0.5, 0.3333, 0.2396], ["N", 0.6667, 0.6667, 0.2396], ["N", 0.8333, 1.0, 0.2396], ["N", 0.6667, 0.1667, 0.2396], ["N", 0.8333, 0.5, 0.2396], ["N", 0.0, 0.8333, 0.2396], ["N", 1.0, 0.3333, 0.2396], ["H", 0.3333, 1.0, 0.2617], ["H", 0.1667, 0.1667, 0.2617], ["H", 0.3333, 0.5, 0.2617], ["H", 0.5, 0.8333, 0.2617], ["H", 0.6667, 0.6667, 0.2617], ["H", 0.6667, 0.1667, 0.2617], ["H", 0.8333, 0.5, 0.2617], ["H", 0.0, 0.8333, 0.2617], ["H", 1.0, 0.3333, 0.2617], ["O", 0.8225, 0.2185, 0.6458], ["O", 0.8367, 0.5908, 0.7964], ["O", 0.0827, 0.798, 0.7104], ["Ti", 0.8281, 0.3575, 0.6668], ["O", 0.6896, 0.3533, 0.9631], ["O", 0.104, 0.6225, 0.9145], ["Ti", 0.7015, 0.5678, 0.6722], ["Ti", 0.6264, 0.2751, 0.8858], ["O", 0.1571, 0.6016, 0.6979], ["Ti", 0.7837, 0.8744, 0.6749], ["O", 0.9528, 0.8017, 0.7581], ["O", 0.4802, 0.312, 0.8863], ["Ti", 0.0727, 0.3002, 0.8894], ["Ti", 0.7479, 0.9697, 0.8718], ["O", 0.2881, 0.1621, 0.9609], ["O", 0.667, 0.8594, 0.6479], ["O", 0.5135, 0.9703, 0.9585], ["Ti", 0.8429, 0.8705, 0.9373], ["O", 0.8591, 0.5491, 0.6849], ["Ti", 0.5289, 0.6542, 0.9367], ["O", 0.2069, 0.0018, 0.7499], ["O", 0.4564, 0.0281, 0.7648], ["O", 0.6971, 0.7028, 0.695], ["Si", 0.927, 0.7603, 0.7923], ["O", 0.2923, 0.0375, 0.8941], ["Ti", 0.6583, 0.7935, 0.8119], ["O", 0.1384, 0.3167, 0.9614], ["O", 0.2979, 0.8115, 0.8522], ["O", 0.3209, 0.6581, 0.647], ["O", 0.5902, 0.7885, 0.8499], ["O", 0.0144, 0.2695, 0.8155], ["Ti", 0.4713, 0.4291, 0.7903], ["O", 0.2488, 0.2307, 0.698], ["Ti", 0.8637, 0.2322, 0.8365], ["O", 0.7472, 0.0432, 0.8335], ["O", 0.1575, 0.5581, 0.8059], ["O", 0.361, 0.5162, 0.693], ["O", 0.4175, 0.253, 0.7664], ["O", 0.5212, 0.499, 0.7485], ["O", 0.0788, 0.8008, 0.8076], ["O", 0.975, 0.0172, 0.6544], ["O", 0.868, 0.6993, 0.9593], ["O", 0.8918, 0.158, 0.8742], ["O", 0.5637, 0.617, 0.8012], ["O", 0.4396, 0.66, 0.9039], ["Ti", 0.7985, 0.7001, 0.8815], ["Ti", 0.4601, 0.8651, 0.7613], ["Ti", 0.4247, 0.7296, 0.8694], ["O", 0.3049, 0.3865, 0.8047], ["O", 0.8388, 0.8304, 0.8049], ["O", 0.4922, 0.5104, 0.9589], ["Ti", 0.3539, 0.0041, 0.8615], ["O", 0.1551, 0.8174, 0.9594], ["Si", 0.0626, 0.8959, 0.7334], ["O", 0.9825, 0.4721, 0.9617], ["O", 0.9776, 0.0143, 0.964], ["O", 0.7031, 0.373, 0.7477], ["O", 0.0468, 0.4109, 0.8613], ["O", 0.989, 0.4659, 0.7543], ["O", 0.2021, 0.354, 0.651], ["O", 0.6548, 0.1779, 0.9164], ["Ti", 0.5449, 0.3471, 0.7318], ["Ti", 0.6456, 0.0175, 0.9318], ["O", 0.0202, 0.4907, 0.6511], ["O", 0.2869, 0.5161, 0.7503], ["Ti", 0.8063, 0.3303, 0.9411], ["O", 0.8082, 0.165, 0.7477], ["O", 0.7734, 0.0036, 0.6988], ["O", 0.6912, 0.3769, 0.6479], ["O", 0.8126, 0.7123, 0.6471], ["Si", 0.3729, 0.1008, 0.7514], ["O", 0.0005, 0.2387, 0.7033], ["Ti", 0.7524, 0.4621, 0.8253], ["O", 0.4968, 0.7752, 0.7315], ["Ti", 0.1402, 0.6972, 0.8272], ["O", 0.5466, 0.4125, 0.6945], ["O", 0.6969, 0.6962, 0.9154], ["O", 0.1242, 0.7864, 0.6501], ["O", 0.527, 0.5076, 0.6474], ["O", 0.7852, 0.4331, 0.9086], ["O", 0.652, 0.8164, 0.9594], ["Ti", 0.955, 0.5024, 0.8865], ["O", 0.5649, 0.8582, 0.7896], ["O", 0.8402, 0.8704, 0.8677], ["O", 0.2983, 0.1155, 0.8441], ["O", 0.773, 0.2554, 0.6999], ["O", 0.9424, 0.6744, 0.8922], ["Ti", 0.1417, 0.1632, 0.9465], ["O", 0.2162, 0.4406, 0.9106], ["Ti", 0.2174, 0.5232, 0.6709], ["Ti", 0.1692, 0.5662, 0.7658], ["O", 0.9927, 0.881, 0.9195], ["O", 0.3201, 0.58, 0.8491], ["O", 0.7255, 0.5717, 0.8534], ["O", 0.2042, 0.2977, 0.86], ["O", 0.1428, 0.1747, 0.9071], ["Ti", 0.3798, 0.3529, 0.6703], ["O", 0.5399, 0.1177, 0.863], ["O", 0.0068, 0.9825, 0.7138], ["O", 0.7782, 0.3493, 0.858], ["O", 0.8056, 0.988, 0.9175], ["O", 0.5747, 0.3797, 0.8136], ["Ti", 0.1508, 0.5074, 0.9376], ["O", 0.9915, 0.5924, 0.8469], ["O", 0.3578, 0.2143, 0.6475], ["O", 0.7957, 0.1637, 0.9588], ["O", 0.4479, 0.1636, 0.7202], ["O", 0.5818, 0.9288, 0.8942], ["O", 0.9642, 0.3587, 0.9132], ["Si", 0.8339, 0.1593, 0.7128], ["Ti", 0.0172, 0.7371, 0.9341], ["Ti", 0.0719, 0.1328, 0.6892], ["O", 0.8009, 0.3202, 0.8043], ["Ti", 0.4428, 0.5912, 0.7279], ["O", 0.3123, 0.626, 0.9588], ["Ti", 0.8203, 0.3237, 0.7644], ["Ti", 0.055, 0.6758, 0.6817], ["O", 0.2706, 0.7539, 0.7644], ["Ti", 0.2929, 0.1997, 0.8783], ["Ti", 0.1889, 0.4057, 0.8304]]}, "structure_after_r2scan": {"lattice_angstrom": [[9.567, 5.524, 0.0], [-9.567, 5.524, 0.0], [0.0, 0.0, 46.033]], "sites_fractional": [["Ga", 0.0067, 0.5023, 0.6103], ["Ga", 0.1615, 0.8269, 0.6118], ["Ga", 0.9996, 0.0035, 0.6135], ["Ga", 0.1732, 0.3366, 0.6106], ["Ga", 0.3345, 0.6669, 0.6081], ["Ga", 0.3376, 0.1725, 0.609], ["Ga", 0.5064, 0.5043, 0.6083], ["Ga", 0.6686, 0.8359, 0.6086], ["Ga", 0.5016, 0.0026, 0.603], ["Ga", 0.669, 0.3401, 0.6089], ["Ga", 0.8362, 0.6755, 0.6091], ["Ga", 0.8369, 0.1717, 0.6087], ["N", 0.1688, 0.6682, 0.595], ["N", 0.3306, 0.9984, 0.5973], ["N", 0.1659, 0.1663, 0.5969], ["N", 0.3381, 0.5018, 0.595], ["N", 0.5012, 0.8355, 0.595], ["N", 0.5037, 0.336, 0.5941], ["N", 0.6689, 0.6717, 0.5942], ["N", 0.8366, 0.0043, 0.5961], ["N", 0.667, 0.1707, 0.5948], ["N", 0.8406, 0.5078, 0.5961], ["N", 0.0042, 0.8418, 0.5966], ["N", 0.0072, 0.3367, 0.5954], ["Ga", 0.1661, 0.6666, 0.5532], ["Ga", 0.3306, 0.9993, 0.5532], ["Ga", 0.1651, 0.1662, 0.5541], ["Ga", 0.3336, 0.4993, 0.5531], ["Ga", 0.5002, 0.832, 0.5522], ["Ga", 0.5007, 0.334, 0.5526], ["Ga", 0.6669, 0.6669, 0.5526], ["Ga", 0.835, 0.0008, 0.5537], ["Ga", 0.6682, 0.1689, 0.5523], ["Ga", 0.8353, 0.5019, 0.5536], ["Ga", 0.0006, 0.8353, 0.554], ["Ga", 0.0021, 0.3347, 0.5534], ["N", 0.0, 0.5, 0.5392], ["N", 0.1667, 0.8333, 0.5392], ["N", 0.0, 0.0, 0.5392], ["N", 0.1667, 0.3333, 0.5392], ["N", 0.3333, 0.6667, 0.5392], ["N", 0.3333, 0.1667, 0.5392], ["N", 0.5, 0.5, 0.5392], ["N", 0.6667, 0.8333, 0.5392], ["N", 0.5, 0.0, 0.5392], ["N", 0.6667, 0.3333, 0.5392], ["N", 0.8333, 0.6667, 0.5392], ["N", 0.8333, 0.1667, 0.5392], ["Ga", 0.0, 0.5, 0.4967], ["Ga", 0.1667, 0.8333, 0.4967], ["Ga", 0.0, 0.0, 0.4967], ["Ga", 0.1667, 0.3333, 0.4967], ["Ga", 0.3333, 0.6667, 0.4967], ["Ga", 0.3333, 0.1667, 0.4967], ["Ga", 0.5, 0.5, 0.4967], ["Ga", 0.6667, 0.8333, 0.4967], ["Ga", 0.5, 0.0, 0.4967], ["Ga", 0.6667, 0.3333, 0.4967], ["Ga", 0.8333, 0.6667, 0.4967], ["Ga", 0.8333, 0.1667, 0.4967], ["N", 0.1667, 0.6667, 0.4828], ["N", 0.3333, 1.0, 0.4828], ["N", 0.1667, 0.1667, 0.4828], ["N", 0.3333, 0.5, 0.4828], ["N", 0.5, 0.8333, 0.4828], ["N", 0.5, 0.3333, 0.4828], ["N", 0.6667, 0.6667, 0.4828], ["N", 0.8333, 1.0, 0.4828], ["N", 0.6667, 0.1667, 0.4828], ["N", 0.8333, 0.5, 0.4828], ["N", 0.0, 0.8333, 0.4828], ["N", 1.0, 0.3333, 0.4828], ["Ga", 0.1667, 0.6667, 0.4402], ["Ga", 0.3333, 1.0, 0.4402], ["Ga", 0.1667, 0.1667, 0.4402], ["Ga", 0.3333, 0.5, 0.4402], ["Ga", 0.5, 0.8333, 0.4402], ["Ga", 0.5, 0.3333, 0.4402], ["Ga", 0.6667, 0.6667, 0.4402], ["Ga", 0.8333, 1.0, 0.4402], ["Ga", 0.6667, 0.1667, 0.4402], ["Ga", 0.8333, 0.5, 0.4402], ["Ga", 0.0, 0.8333, 0.4402], ["Ga", 1.0, 0.3333, 0.4402], ["N", 0.0, 0.5, 0.4263], ["N", 0.1667, 0.8333, 0.4263], ["N", 0.0, 0.0, 0.4263], ["N", 0.1667, 0.3333, 0.4263], ["N", 0.3333, 0.6667, 0.4263], ["N", 0.3333, 0.1667, 0.4263], ["N", 0.5, 0.5, 0.4263], ["N", 0.6667, 0.8333, 0.4263], ["N", 0.5, 0.0, 0.4263], ["N", 0.6667, 0.3333, 0.4263], ["N", 0.8333, 0.6667, 0.4263], ["N", 0.8333, 0.1667, 0.4263], ["Ga", 0.0, 0.5, 0.3838], ["Ga", 0.1667, 0.8333, 0.3838], ["Ga", 0.0, 0.0, 0.3838], ["Ga", 0.1667, 0.3333, 0.3838], ["Ga", 0.3333, 0.6667, 0.3838], ["Ga", 0.3333, 0.1667, 0.3838], ["Ga", 0.5, 0.5, 0.3838], ["Ga", 0.6667, 0.8333, 0.3838], ["Ga", 0.5, 0.0, 0.3838], ["Ga", 0.6667, 0.3333, 0.3838], ["Ga", 0.8333, 0.6667, 0.3838], ["Ga", 0.8333, 0.1667, 0.3838], ["N", 0.1667, 0.6667, 0.3699], ["N", 0.3333, 1.0, 0.3699], ["N", 0.1667, 0.1667, 0.3699], ["N", 0.3333, 0.5, 0.3699], ["N", 0.5, 0.8333, 0.3699], ["N", 0.5, 0.3333, 0.3699], ["N", 0.6667, 0.6667, 0.3699], ["N", 0.8333, 1.0, 0.3699], ["N", 0.6667, 0.1667, 0.3699], ["N", 0.8333, 0.5, 0.3699], ["N", 0.0, 0.8333, 0.3699], ["N", 1.0, 0.3333, 0.3699], ["H", 0.3333, 1.0, 0.3478], ["H", 0.1667, 0.1667, 0.3478], ["H", 0.3333, 0.5, 0.3478], ["H", 0.5, 0.8333, 0.3478], ["H", 0.6667, 0.6667, 0.3478], ["H", 0.6667, 0.1667, 0.3478], ["H", 0.8333, 0.5, 0.3478], ["H", 0.0, 0.8333, 0.3478], ["H", 1.0, 0.3333, 0.3478], ["Ga", 0.9963, 0.4966, 0.0015], ["Ga", 0.1667, 0.8314, 0.9996], ["Ga", 0.9959, 0.9979, 0.0039], ["Ga", 0.163, 0.3316, 0.0018], ["Ga", 0.3278, 0.6601, 0.9996], ["Ga", 0.3307, 0.1639, 0.0003], ["Ga", 0.4973, 0.4965, 0.9992], ["Ga", 0.6616, 0.8265, 0.0003], ["Ga", 0.5013, 0.9946, 0.9975], ["Ga", 0.6653, 0.3321, 0.0017], ["Ga", 0.8369, 0.6665, 0.999], ["Ga", 0.8283, 0.1637, 0.9988], ["N", 0.1642, 0.6641, 0.0142], ["N", 0.3359, 0.998, 0.0124], ["N", 0.1647, 0.1651, 0.0153], ["N", 0.332, 0.4964, 0.0144], ["N", 0.4955, 0.8267, 0.0134], ["N", 0.497, 0.331, 0.0136], ["N", 0.6676, 0.6626, 0.0133], ["N", 0.8255, 0.9965, 0.0141], ["N", 0.6623, 0.162, 0.0139], ["N", 0.8327, 0.5013, 0.0147], ["N", 0.0013, 0.8328, 0.0145], ["N", 0.9942, 0.328, 0.0145], ["Ga", 0.1667, 0.6665, 0.0563], ["Ga", 0.3343, 0.9997, 0.0555], ["Ga", 0.1671, 0.1672, 0.0571], ["Ga", 0.3336, 0.5, 0.0564], ["Ga", 0.4991, 0.8326, 0.0559], ["Ga", 0.4995, 0.3335, 0.0562], ["Ga", 0.6671, 0.666, 0.0559], ["Ga", 0.8314, 0.0, 0.0565], ["Ga", 0.6659, 0.1653, 0.056], ["Ga", 0.8336, 0.5009, 0.0566], ["Ga", 0.0003, 0.8324, 0.0566], ["Ga", 0.9988, 0.3322, 0.0566], ["N", 0.0, 0.5, 0.0703], ["N", 0.1667, 0.8333, 0.0703], ["N", 0.0, 0.0, 0.0703], ["N", 0.1667, 0.3333, 0.0703], ["N", 0.3333, 0.6667, 0.0703], ["N", 0.3333, 0.1667, 0.0703], ["N", 0.5, 0.5, 0.0703], ["N", 0.6667, 0.8333, 0.0703], ["N", 0.5, 0.0, 0.0703], ["N", 0.6667, 0.3333, 0.0703], ["N", 0.8333, 0.6667, 0.0703], ["N", 0.8333, 0.1667, 0.0703], ["Ga", 0.0, 0.5, 0.1128], ["Ga", 0.1667, 0.8333, 0.1128], ["Ga", 0.0, 0.0, 0.1128], ["Ga", 0.1667, 0.3333, 0.1128], ["Ga", 0.3333, 0.6667, 0.1128], ["Ga", 0.3333, 0.1667, 0.1128], ["Ga", 0.5, 0.5, 0.1128], ["Ga", 0.6667, 0.8333, 0.1128], ["Ga", 0.5, 0.0, 0.1128], ["Ga", 0.6667, 0.3333, 0.1128], ["Ga", 0.8333, 0.6667, 0.1128], ["Ga", 0.8333, 0.1667, 0.1128], ["N", 0.1667, 0.6667, 0.1267], ["N", 0.3333, 1.0, 0.1267], ["N", 0.1667, 0.1667, 0.1267], ["N", 0.3333, 0.5, 0.1267], ["N", 0.5, 0.8333, 0.1267], ["N", 0.5, 0.3333, 0.1267], ["N", 0.6667, 0.6667, 0.1267], ["N", 0.8333, 1.0, 0.1267], ["N", 0.6667, 0.1667, 0.1267], ["N", 0.8333, 0.5, 0.1267], ["N", 0.0, 0.8333, 0.1267], ["N", 1.0, 0.3333, 0.1267], ["Ga", 0.1667, 0.6667, 0.1693], ["Ga", 0.3333, 1.0, 0.1693], ["Ga", 0.1667, 0.1667, 0.1693], ["Ga", 0.3333, 0.5, 0.1693], ["Ga", 0.5, 0.8333, 0.1693], ["Ga", 0.5, 0.3333, 0.1693], ["Ga", 0.6667, 0.6667, 0.1693], ["Ga", 0.8333, 1.0, 0.1693], ["Ga", 0.6667, 0.1667, 0.1693], ["Ga", 0.8333, 0.5, 0.1693], ["Ga", 0.0, 0.8333, 0.1693], ["Ga", 1.0, 0.3333, 0.1693], ["N", 0.0, 0.5, 0.1832], ["N", 0.1667, 0.8333, 0.1832], ["N", 0.0, 0.0, 0.1832], ["N", 0.1667, 0.3333, 0.1832], ["N", 0.3333, 0.6667, 0.1832], ["N", 0.3333, 0.1667, 0.1832], ["N", 0.5, 0.5, 0.1832], ["N", 0.6667, 0.8333, 0.1832], ["N", 0.5, 0.0, 0.1832], ["N", 0.6667, 0.3333, 0.1832], ["N", 0.8333, 0.6667, 0.1832], ["N", 0.8333, 0.1667, 0.1832], ["Ga", 0.0, 0.5, 0.2257], ["Ga", 0.1667, 0.8333, 0.2257], ["Ga", 0.0, 0.0, 0.2257], ["Ga", 0.1667, 0.3333, 0.2257], ["Ga", 0.3333, 0.6667, 0.2257], ["Ga", 0.3333, 0.1667, 0.2257], ["Ga", 0.5, 0.5, 0.2257], ["Ga", 0.6667, 0.8333, 0.2257], ["Ga", 0.5, 0.0, 0.2257], ["Ga", 0.6667, 0.3333, 0.2257], ["Ga", 0.8333, 0.6667, 0.2257], ["Ga", 0.8333, 0.1667, 0.2257], ["N", 0.1667, 0.6667, 0.2396], ["N", 0.3333, 1.0, 0.2396], ["N", 0.1667, 0.1667, 0.2396], ["N", 0.3333, 0.5, 0.2396], ["N", 0.5, 0.8333, 0.2396], ["N", 0.5, 0.3333, 0.2396], ["N", 0.6667, 0.6667, 0.2396], ["N", 0.8333, 1.0, 0.2396], ["N", 0.6667, 0.1667, 0.2396], ["N", 0.8333, 0.5, 0.2396], ["N", 0.0, 0.8333, 0.2396], ["N", 1.0, 0.3333, 0.2396], ["H", 0.3333, 1.0, 0.2617], ["H", 0.1667, 0.1667, 0.2617], ["H", 0.3333, 0.5, 0.2617], ["H", 0.5, 0.8333, 0.2617], ["H", 0.6667, 0.6667, 0.2617], ["H", 0.6667, 0.1667, 0.2617], ["H", 0.8333, 0.5, 0.2617], ["H", 0.0, 0.8333, 0.2617], ["H", 1.0, 0.3333, 0.2617], ["O", 0.8261, 0.2102, 0.6462], ["O", 0.8558, 0.5867, 0.7969], ["O", 0.0885, 0.7882, 0.7104], ["Ti", 0.8319, 0.3505, 0.6666], ["O", 0.6934, 0.3485, 0.9629], ["O", 0.1137, 0.6222, 0.9146], ["Ti", 0.7034, 0.5602, 0.6724], ["Ti", 0.6418, 0.2817, 0.8856], ["O", 0.1576, 0.5909, 0.6977], ["Ti", 0.7837, 0.8642, 0.6741], ["O", 0.9669, 0.7968, 0.759], ["O", 0.4952, 0.3188, 0.8867], ["Ti", 0.0885, 0.3019, 0.8898], ["Ti", 0.7645, 0.9706, 0.8716], ["O", 0.2951, 0.1619, 0.9613], ["O", 0.665, 0.8528, 0.648], ["O", 0.5268, 0.9707, 0.9583], ["Ti", 0.8563, 0.8692, 0.9371], ["O", 0.8604, 0.5426, 0.6852], ["Ti", 0.5482, 0.6513, 0.9355], ["O", 0.2236, 0.9922, 0.7491], ["O", 0.4738, 0.0219, 0.7644], ["O", 0.696, 0.6939, 0.695], ["Si", 0.9443, 0.7562, 0.7931], ["O", 0.3163, 0.0419, 0.8949], ["Ti", 0.6721, 0.7844, 0.8125], ["O", 0.1424, 0.3153, 0.9616], ["O", 0.3228, 0.8188, 0.8519], ["O", 0.3257, 0.6583, 0.6475], ["O", 0.6078, 0.782, 0.8507], ["O", 0.0323, 0.2683, 0.8163], ["Ti", 0.4847, 0.4215, 0.7903], ["O", 0.2521, 0.2223, 0.6979], ["Ti", 0.8815, 0.2318, 0.8369], ["O", 0.7631, 0.0423, 0.8338], ["O", 0.1787, 0.5573, 0.806], ["O", 0.3688, 0.5117, 0.693], ["O", 0.4302, 0.2447, 0.7657], ["O", 0.537, 0.493, 0.749], ["O", 0.0982, 0.7999, 0.8077], ["O", 0.9764, 0.0079, 0.6548], ["O", 0.8751, 0.7002, 0.9591], ["O", 0.9084, 0.1575, 0.8747], ["O", 0.5808, 0.6092, 0.8017], ["O", 0.4506, 0.6711, 0.9058], ["Ti", 0.8104, 0.697, 0.8801], ["Ti", 0.4749, 0.8568, 0.7614], ["Ti", 0.4426, 0.735, 0.87], ["O", 0.3214, 0.3841, 0.8053], ["O", 0.8548, 0.8241, 0.8063], ["O", 0.4947, 0.5083, 0.9592], ["Ti", 0.3758, 0.0105, 0.8617], ["O", 0.1619, 0.8155, 0.9599], ["Si", 0.0752, 0.8883, 0.7339], ["O", 0.9856, 0.4739, 0.9617], ["O", 0.9853, 0.0133, 0.964], ["O", 0.7184, 0.3696, 0.7483], ["O", 0.0636, 0.4108, 0.8615], ["O", 0.006, 0.4561, 0.7549], ["O", 0.2081, 0.3537, 0.6507], ["O", 0.6642, 0.1791, 0.9157], ["Ti", 0.5596, 0.3411, 0.7319], ["Ti", 0.6563, 0.0201, 0.9309], ["O", 0.0196, 0.4863, 0.6508], ["O", 0.3063, 0.5109, 0.7507], ["Ti", 0.8148, 0.3321, 0.9411], ["O", 0.8169, 0.1569, 0.7478], ["O", 0.7848, 0.9981, 0.6988], ["O", 0.6938, 0.3702, 0.6481], ["O", 0.8145, 0.7087, 0.6476], ["Si", 0.3891, 0.0929, 0.7508], ["O", 0.0088, 0.2329, 0.7038], ["Ti", 0.7648, 0.454, 0.8247], ["O", 0.5164, 0.7693, 0.7317], ["Ti", 0.1659, 0.7009, 0.8271], ["O", 0.5497, 0.4064, 0.6948], ["O", 0.7091, 0.69, 0.9144], ["O", 0.1229, 0.7791, 0.6499], ["O", 0.5302, 0.5013, 0.6475], ["O", 0.7972, 0.435, 0.9085], ["O", 0.6633, 0.808, 0.9594], ["Ti", 0.9692, 0.5027, 0.8861], ["O", 0.5732, 0.8471, 0.7908], ["O", 0.8585, 0.8712, 0.8683], ["O", 0.3126, 0.1168, 0.845], ["O", 0.7817, 0.2503, 0.7001], ["O", 0.9527, 0.6737, 0.8923], ["Ti", 0.1494, 0.1634, 0.9468], ["O", 0.2293, 0.4403, 0.9115], ["Ti", 0.228, 0.5206, 0.6713], ["Ti", 0.187, 0.5601, 0.766], ["O", 0.007, 0.8814, 0.92], ["O", 0.335, 0.5822, 0.8504], ["O", 0.7401, 0.5651, 0.8526], ["O", 0.2216, 0.2994, 0.8607], ["O", 0.1558, 0.1737, 0.9074], ["Ti", 0.3823, 0.3455, 0.6707], ["O", 0.561, 0.1299, 0.8612], ["O", 0.0172, 0.976, 0.7155], ["O", 0.8007, 0.3543, 0.8583], ["O", 0.8116, 0.9838, 0.918], ["O", 0.5868, 0.3692, 0.8132], ["Ti", 0.1569, 0.5046, 0.9379], ["O", 0.0223, 0.6008, 0.8482], ["O", 0.3591, 0.2074, 0.6476], ["O", 0.8053, 0.1649, 0.9584], ["O", 0.4648, 0.158, 0.7198], ["O", 0.5961, 0.9345, 0.8921], ["O", 0.9749, 0.3583, 0.913], ["Si", 0.8422, 0.1534, 0.7129], ["Ti", 0.0269, 0.7336, 0.9342], ["Ti", 0.0731, 0.1202, 0.6902], ["O", 0.8156, 0.3153, 0.8046], ["Ti", 0.4606, 0.5861, 0.7277], ["O", 0.3037, 0.6226, 0.9605], ["Ti", 0.8349, 0.3181, 0.7648], ["Ti", 0.0565, 0.6665, 0.6814], ["O", 0.2847, 0.748, 0.7639], ["Ti", 0.3091, 0.2003, 0.8794], ["Ti", 0.2073, 0.407, 0.8312]]}, "definitions": "The barrier for holes is the channel's valence edge less the insulator's, and that for electrons is the insulator's conduction edge less the channel's. By our own rule, the glass's valence edge passes over one filled level for every 20 anions, which in oxides usually puts it 0.2 to 0.7 eV under the highest, and with nitrogen can put it further. Its conduction edge passes over up to as many empty levels that are spread over fewer than ten atoms.", "run_times": ["r²SCAN and HSE06 on the channel's crystal (4 atoms): 11 s on 16 vCPUs (Intel Xeon).", "melt, quench and vibrations of the glass with PET-MAD, 6 runs (108 atoms): 3,238 to 3,544 s each on 4 vCPUs (AMD EPYC).", "r²SCAN relaxation of the glass in the DFT code, 6 runs (108 atoms): 211 to 749 s each on 16 vCPUs (AMD EPYC, Intel Xeon).", "levels of the glass in the DFT code, once with HSE06 and twice with dielectric-dependent PBE0, 6 runs (108 atoms): 334 to 877 s each on 16 vCPUs (AMD EPYC, Intel Xeon).", "melt and quench of the insulator on the channel with PET-MAD, 10 runs (288 atoms): 1,422 to 3,079 s each on 16 vCPUs (AMD EPYC, Intel Xeon).", "r²SCAN relaxation of the stack in the DFT code, 10 runs (378 atoms): 471 to 1,401 s each on 16 vCPUs (AMD EPYC, Intel Xeon)."]}